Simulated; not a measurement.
{"formula": "Lu2SiO5", "space_group": "P2_1/c", "property": "lattice thermal conductivity", "of": {"temperature_K": 300}, "method": {"name": "the phonons' Boltzmann equation with three-phonon, four-phonon and isotope scattering, and wave-like tunnelling between branches, on forces from r²SCAN", "program": "The DFT code, phono3py 4.13 and FourPhonon 1.3, with our own scripts for the force constants", "known_error": "In our test of r²SCAN near 300 K on 44 crystals that are bonded in three dimensions, it lay typically 13% above single crystals' measured values and 50% above polycrystals', and one in ten was off by a factor of 2."}, "notes": ["The conductivity is a mean over directions, for the perfect lattice as it is at 0 K, whether or not that survives to this temperature.", "The force constants were fitted to the forces in 70 randomly displaced supercells, with Born charges found by perturbation theory with r²SCAN.", "The strongest bonds set the cubic forces' share, which says little of a loosely held atom.", "The carriers' medians are weighted by the heat that each mode carries, and that of the free path needn't be the product of the other two. These medians follow whichever modes still carry the heat, so more scattering can raise them.", "Branches are counted from the lowest at each wavevector.", "The phonons' mesh has 125 wavevectors, and a listed mode's share of the heat is that of all its equivalent wavevectors together. The modes nearest Γ also stand for the longer waves that the mesh misses, so their shares, and those of the lowest frequencies, depend on the mesh.", "Tunnelling between branches is in the conductivity, and is left out of the shares of the heat and of the medians.", "The grains' walls are taken to scatter every phonon. The values by axis within one grain have the bulk crystal's tunnelling.", "An element's sites are numbered in the order in which the structure lists them.", "Wavevectors q are in the reciprocal axes of the conventional cell.", "The remaining notes are on the crystal's structure and ground state.", "A real form can lie above another if it is made at high pressure or temperature. DFT can also misrank two forms, as r²SCAN puts rutile above anatase, and hcp Co above bcc.", "The gap in r²SCAN is typically 20 to 30% too narrow, by our tests."], "caution": "The crystal's structure or ground state is in some doubt; see the notes after the results.", "structure": {"cell": {"a": 9.044, "b": 6.636, "c": 6.609, "beta": 101.55}, "sites": [["Lu", "4e", 0.0328, 0.1187, 0.2296], ["Lu", "4e", 0.3557, 0.141, 0.0082], ["Si", "4e", 0.2978, 0.5966, 0.0002], ["O", "4e", 0.1081, 0.1216, 0.925], ["O", "4e", 0.1152, 0.6455, 0.9769], ["O", "4e", 0.2884, 0.0599, 0.3023], ["O", "4e", 0.3565, 0.0632, 0.6842], ["O", "4e", 0.3993, 0.704, 0.5031]], "relaxed_in": "r²SCAN", "starting_structure": "a measured one from the Crystallography Open Database"}, "values": {"conductivity_W_per_m_K": 3.8, "conductivity_by_axis_W_per_m_K": {"a": 3.0, "b": 4.7, "c": 3.8}, "principal_conductivities_W_per_m_K": [2.7, 3.9, 4.7], "isotopically_pure_conductivity_W_per_m_K": 3.8, "conductivity_in_100_nm_grains_W_per_m_K": 2.6, "conductivity_by_axis_within_one_100_nm_grain_W_per_m_K": {"a": 2.0, "b": 3.1, "c": 2.8}, "frequency_below_which_heat_is_carried_in_100_nm_grains_cm-1": {"50%": 59, "90%": 224}, "percent_of_heat_by_the_lowest_three_branches_in_100_nm_grains": 61, "lattice_thermal_diffusivity_mm2_per_s": 1.5, "isochoric_heat_capacity_MJ_per_m3_K": 2.46, "heat_carriers": {"median_free_path_nm": 47, "median_speed_km_per_s": 2.7, "median_lifetime_ps": 16, "percent_of_heat_capacity_that_carries_half_the_heat": 0.48}, "frequency_below_which_heat_is_carried_cm-1": {"50%": 50, "90%": 146}, "percent_of_heat_by_frequency_cm-1": {"0 to 50": 51, "50 to 100": 31, "100 to 150": 8, "150 to 200": 2, "200 to 250": 1, "250 to 300": 1, "over 300": 5}, "percent_of_heat_by_branch": {"1": 26, "2": 31, "3": 17, "4": 4, "5": 1, "6": 1, "7 to 96": 20}, "modes_that_carry_the_most_heat": [{"branch": 3, "at": "q = (0, 1/5, 0)", "equivalent_wavevectors": 2, "frequency_cm-1": 59, "speed_km_per_s": 5.1, "lifetime_ps": 22, "percent_of_heat": 6.0}, {"branch": 2, "at": "q = (0, 1/5, 0)", "equivalent_wavevectors": 2, "frequency_cm-1": 32, "speed_km_per_s": 3.0, "lifetime_ps": 58, "percent_of_heat": 5.3}, {"branch": 2, "at": "q = (1/5, 0, −1/5)", "equivalent_wavevectors": 2, "frequency_cm-1": 39, "speed_km_per_s": 3.5, "lifetime_ps": 37, "percent_of_heat": 4.2}, {"branch": 2, "at": "q = (1/5, 0, 0)", "equivalent_wavevectors": 2, "frequency_cm-1": 23, "speed_km_per_s": 3.0, "lifetime_ps": 66, "percent_of_heat": 4.0}, {"branch": 2, "at": "q = (0, 0, 1/5)", "equivalent_wavevectors": 2, "frequency_cm-1": 33, "speed_km_per_s": 3.1, "lifetime_ps": 34, "percent_of_heat": 3.3}, {"branch": 1, "at": "q = (0, 1/5, 1/5)", "equivalent_wavevectors": 4, "frequency_cm-1": 39, "speed_km_per_s": 2.8, "lifetime_ps": 25, "percent_of_heat": 3.2}, {"branch": 1, "at": "q = (1/5, 0, −1/5)", "equivalent_wavevectors": 2, "frequency_cm-1": 37, "speed_km_per_s": 3.0, "lifetime_ps": 39, "percent_of_heat": 3.2}, {"branch": 1, "at": "q = (0, 1/5, 0)", "equivalent_wavevectors": 2, "frequency_cm-1": 31, "speed_km_per_s": 3.0, "lifetime_ps": 33, "percent_of_heat": 3.2}], "heat_capacity_weighted_anharmonic_linewidth_percent_of_frequency": 2.0, "cubic_forces_at_classical_thermal_displacements_percent_of_harmonic": 13, "four_phonon_percent_of_heat_carrying_phonons_scattering": 8, "tunnelling_percent_of_conductivity": 10}, "measured": ["Measured on Lu2SiO5 (monoclinic, C2/c): thermal conductivity 4.9 W/(m K) (single crystal, 303 K, undoped).", "Measured on Lu2SiO5 (monoclinic C, C2/c): thermal conductivity 5.3 W/(m K) (single crystal)."], "ground_state": {"method": "r²SCAN", "program": "dft", "energy_above_hull_meV_per_atom": 19, "magnetic_order": "none"}, "notes_on_the_results": {"notes": ["The direction of the lowest principal value lies 16° from the normal to b and c.", "The conductivity would be 8% higher without four-phonon scattering, and unchanged in the relaxation-time approximation.", "Our own correction for the longest sound waves, which phono3py's mesh samples poorly, gives 20% of the conductivity.", "Tunnelling isn't calculated again for the mean values without four-phonon scattering, with one isotope of each element and in grains, but is held at 0.39 W/(m K).", "By the fitted force constants, the lowest optical mode at Γ is 68 cm⁻¹, moving the atoms mostly along c, with 84% of its kinetic energy on Lu (77% on Lu2) and 11% on O; and the lowest mode of the waves that double the cell, at q = (1/2, 0, 0), is 17 cm⁻¹, moving the atoms mostly along c, with 81% of its kinetic energy on Lu (43% on Lu2 and 38% on Lu1) and 14% on O. Under 40 cm⁻¹ the fit can be off by tens of cm⁻¹, and can hide a weak instability.", "A separate calculation of its harmonic spectrum, by frozen waves, found no imaginary mode at its own wavevectors.", "The remaining notes are on the crystal's structure and ground state.", "The crystal lies 19 meV per atom above another structure of this formula, a measured one (COD 2300211) in space group C2/c."]}, "run_times": {"this_property": ["Drawing of randomly displaced supercells: 4 s on 4 vCPUs (AMD EPYC).", "r²SCAN single point, 74 runs: from 12 s (128 atoms, 2 k-points) to 75 s (160 atoms, 6 k-points) on 16 vCPUs (AMD EPYC), summing to 37 min.", "r²SCAN DFPT permittivity and Born charges with their ground state (32 atoms, 24 k-points, further k-points of its own for the field's response): 34 s on 16 vCPUs (AMD EPYC).", "phono3py and FourPhonon, phonon Boltzmann transport with three-phonon scattering and randomly sampled four-phonon processes, after a fit of force constants to given forces (32 atoms, 125 three-phonon q-points): 9.8 min on 16 vCPUs (AMD EPYC).", "Together these used 13 vCPU-hours."]}}